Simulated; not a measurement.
{"formula": "BaIn2F8", "space_group": "C2/m", "property": "orbital make-up of the electronic states", "method": {"name": "r²SCAN, with Löwdin's projections of the states", "program": "our DFT code", "known_error": "In our tests on 61 crystals, our DFT code and VASP agreed within 0.05 eV on a centre and 1 point on a share nine times in ten, but another choice of orbitals often changes a share by 10 to 60% of itself, and typically moves a centre by 0.1 eV, or by 0.3 for an early metal's d and 0.7 for a metal's p."}, "notes": ["Our DFT code projects the states on free atoms' orbitals, made orthogonal by Löwdin's method, and our own script averages over energy, so counts and shares are approximate.", "A shell's centre is the mean energy of the middle 80% of its filled states, over all its element's atoms, and its marks are the means around their 10% and 90% points. Its count includes its share of the bonds, so a formally empty shell has one too.", "What a shell has below the lowest energy that is counted, as in the 2s bands of N, O and F, is left out, so its count can be short.", "Energies are from the valence-band top, and states are counted down to −12 eV, or −17 for Ba 5p and In 5s. A shell may have gaps between its marks, so its centre is a mean and needn't be a level. Weight in a distant band can pull a mark far out, and the centre too.", "The shares of the highest filled and the lowest empty state are means over any states that are degenerate with them. Those within 0.3 eV can differ, since a flatter band nearby can outweigh that state.", "The rest of the states lies in shells that aren't named, such as most elements' outer s, or in no orbital, as between the atoms. Most metals' empty p shells aren't projected on, so their neighbours' counts and shares take in part of that weight.", "The empty d shell of Ba is projected on for the shares, and not for the counts.", "The d shell of Ba is wide enough to take in part of the neighbours' states, so its weight in the filled states can be too high.", "These states are calculated without spin–orbit coupling, which would split Ba 5p and In 5p.", "The remaining notes are on the crystal's structure and ground state.", "The gap of a halide in r²SCAN is typically 25 to 35% too narrow, by our tests."], "structure": {"cell": {"a": 6.734, "b": 10.263, "c": 4.159, "beta": 98.75}, "sites": [["Ba", "2a", 0, 0, 0], ["In", "4h", 0, 0.3256, 0.5], ["F", "4g", 0, 0.2648, 0], ["F", "4i", 0.3978, 0, 0.2272], ["F", "8j", 0.1882, 0.1415, 0.5608]], "relaxed_in": "r²SCAN", "starting_structure": "a calculated one, made by putting other elements into a structure from the Materials Project or the Crystallography Open Database and relaxing it with the learned potential PET-OMat"}, "values": {"filled_shells": {"Ba 5p": {"electrons_per_atom": 5.9, "centre_eV": -8.41, "lower_mark_eV": -8.5, "upper_mark_eV": -6.9}, "In 5s": {"electrons_per_atom": 0.4, "centre_eV": -4.44, "lower_mark_eV": -5.2, "upper_mark_eV": -3.3}, "In 5p": {"electrons_per_atom": 0.5, "centre_eV": -2.88, "lower_mark_eV": -4.1, "upper_mark_eV": -1.8}, "F 2p": {"electrons_per_atom": 5.7, "centre_eV": -1.64, "lower_mark_eV": -3.6, "upper_mark_eV": -0.5}}, "shares_within_0.3_eV_of_the_valence_band_top_percent": {"F 2p": 99, "the rest": 1}, "shares_within_0.3_eV_of_the_conduction_band_bottom_percent": {"In 5s": 53, "F 2p": 12, "In 5p": 1, "the rest": 34}, "shares_of_the_highest_filled_state_percent": {"F 2p": 99, "the rest": 1}, "shares_of_the_lowest_empty_state_percent": {"In 5s": 52, "F 2p": 10, "the rest": 38}}, "ground_state": {"method": "r²SCAN", "program": "our DFT code", "energy_above_hull_meV_per_atom": 0, "magnetic_order": "none"}, "notes_on_the_results": {"notes": ["The highest energy at which Ba 5p holds most of the states is −8.26 eV, and the next band begins 2.75 eV above that."]}, "run_times": {"this_property": ["Our DFT code, r²SCAN single point with density of states, 2 runs (11 atoms, 150 k-points, 1,400-point k-mesh for the density of states): 15 to 21 s each on 16 vCPUs (AMD EPYC).", "Of these, the runs added for the analysis of the shells (methods run: r²SCAN) used 5.6 vCPU-minutes.", "Of these, the runs added for the analysis of the band edges (methods run: r²SCAN) used 4.0 vCPU-minutes.", "A calculation may also rest on runs that weren't added for it."]}}